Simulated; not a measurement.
{"formula": "Sr2CoTaO6", "space_group": "Fm-3m", "property": "relaxed structure and formation energy", "method": {"name": "r²SCAN", "program": "dft", "known_error": "On oxides and halides in our tests, it missed measured formation enthalpies by 0.07 eV per atom and volumes by 1% on average. Its competing phases and elements may have used any of our builds. Put on one zero, their energies agreed within 0.13 meV per atom in nine of ten, but about one magnetic run in fifty ended in another state."}, "notes": ["A learned potential took the relaxation's first steps, and DFT finished it. No distortion of lower symmetry was looked for, except any that an order of spins or orbitals brings, so the crystal may be unstable against one.", "The values with spin–orbit coupling rest on a further run, with no atom moved. All the others leave it out.", "The hull is built from a list of measured and predicted phases of these elements, in the same method. Most of those were relaxed by a learned potential and then loosely by DFT, which in a few left the potential's cell as it was.", "In our tests the cohesive energies of 22 transition metals missed by 0.4 eV per atom on average, and a compound carries its elements' errors in proportion.", "The gap in r²SCAN is typically 20 to 30% too narrow, by our tests."], "structure": {"cell": {"a": 7.765}, "sites": [["Sr", "8c", 0.25, 0.25, 0.25], ["Co", "4a", 0, 0, 0], ["Ta", "4b", 0.5, 0.5, 0.5], ["O", "24e", 0.2461, 0, 0]], "relaxed_in": "r²SCAN", "before_relaxation": {"source": "a calculated one from the Open Quantum Materials Database", "space_group": "Fm-3m", "cell": {"a": 7.911}, "sites": [["Sr", "8c", 0.25, 0.25, 0.25], ["Co", "4a", 0, 0, 0], ["Ta", "4b", 0.5, 0.5, 0.5], ["O", "24e", 0.2497, 0, 0]]}}, "values": {"formation_energy_eV_per_atom": -2.831, "energy_above_hull_meV_per_atom": 0, "cohesive_energy_eV_per_atom": 6.16, "band_gap_eV": 1.7, "gap_is_direct": true, "least_direct_gap_eV": 1.7, "density_g_per_cm3": 7.25, "volume_Å3_per_atom": 11.71, "magnetic_order": "none", "list_of_orders_from_another_structure_or_filling": [{"order": "no moments", "energy_meV_per_magnetic_atom": -392}, {"order": "spins opposed in 7/12 of the Co–Co pairs at 5.59 Å (3.0 μB on Co)", "energy_meV_per_magnetic_atom": -149}, {"order": "spins opposed in 2/3 of the Co–Co pairs at 5.59 Å (3.0 μB on Co)", "energy_meV_per_magnetic_atom": -103}, {"order": "spins opposed in half of the Co–Co pairs at 5.59 Å (3.0 μB on Co)", "energy_meV_per_magnetic_atom": -52}, {"order": "parallel spins (3.0 μB on Co)", "energy_meV_per_magnetic_atom": 0}], "formation_energy_with_spin_orbit_eV_per_atom": -2.83, "band_gap_with_spin_orbit_eV": 1.67, "least_direct_gap_with_spin_orbit_eV": 1.67, "dimensions_of_bonding": 3, "is_polar": false, "nearest_neighbours_Å": {"Co–O": 1.91, "Ta–O": 1.97, "Sr–O": 2.75}, "neighbours": {"Sr": "12 O at 2.75 Å [SrO₁₂ cuboctahedron]", "Co": "6 O at 1.91 Å [CoO₆ octahedron]", "Ta": "6 O at 1.97 Å [TaO₆ octahedron]", "O": "1 Co at 1.91 Å, 1 Ta at 1.97 Å (Co–O–Ta 180°) and 4 Sr at 2.75 Å"}, "shortest_distances_of_other_pairs_Å": {"Sr–Co": 3.36, "Sr–Ta": 3.36, "Sr–Sr": 3.88, "Co–Ta": 3.88}, "lowest_mixture_of_other_formulas": [{"formula": "Sr5Ta4O15", "space_group": "P-3c1", "share_of_atoms": 0.533, "formation_energy_eV_per_atom": -3.329, "structure_is_from": "the Materials Project"}, {"formula": "SrCo2O4", "space_group": "Pmmn", "share_of_atoms": 0.311, "formation_energy_eV_per_atom": -1.894, "structure_is_by_analogy": true}, {"formula": "Sr4CoTaO8", "space_group": "Cmmm", "share_of_atoms": 0.156, "formation_energy_eV_per_atom": -2.901, "structure_is_by_analogy": true}], "energy_above_that_mixture_meV_per_atom": -15}, "notes_on_the_results": {"notes": ["Through its 12 O, Sr shares faces with 6 Sr, 4 Co and 4 Ta, and corners with 12 Sr. Through its 6 O, Co shares faces with 8 Sr, and corners with 6 Ta. Through its 6 O, Ta shares faces with 8 Sr, and corners with 6 Co.", "The formation energy is relative to fcc Sr (ferromagnetic in r²SCAN, unlike the real metal; the moments lower that metal by about 8 meV per Sr atom), ferromagnetic fcc Co (lower in r²SCAN than its usual form), bcc Ta and O₂ molecules.", "No other structure of this formula was found to lie lower.", "This is the lowest state found from nine collinear starts. The list's distances and energies, per Co, are from rougher runs with fewer k-points, on the structure to which parallel spins first relaxed. With the two compared states relaxed and with the full k-points, this state lies 481 meV per Co below parallel spins. In the list, the states at −52 and 0 are metals.", "Parallel spins gain 171 meV per Co on leaving the crystal's symmetry, under which the electrons share a degenerate level's orbitals equally. That comes from filling some of those orbitals rather than others, together with the distortion, and mostly from the filling if the atoms hardly move. The comparison of the orders allows for it.", "The band gap is direct, at X. The conduction bands are as low at Γ, to within 0.01 eV."]}, "run_times": {"relaxation_and_ground_state": ["r²SCAN single point, 9 runs (spin-polarised): from 9 s (10 atoms, 6×6×6 k-mesh, light settings) to 27 s (10 atoms, 9×9×9 k-mesh) on 4 vCPUs (AMD EPYC), summing to 2.1 min.", "r²SCAN relaxation (10 atoms, 7×7×7 k-mesh, spin-polarised, 5 steps): 24 s on 16 vCPUs (AMD EPYC).", "r²SCAN single point, 7 runs: from 5 s (10 atoms, 4×4×4 k-mesh) to 27 s (20 atoms, 108 k-points, spin-polarised, light settings) on 4 vCPUs (AMD EPYC), summing to 83 s.", "r²SCAN single point (40 atoms, 64 k-points, spin-polarised, light settings): 37 s on 16 vCPUs (AMD EPYC).", "r²SCAN relaxation, 2 runs (10 atoms): 10 s (7×7×7 k-mesh, 5 steps) and 25 s (144 k-points, spin-polarised, 8 steps) on 4 vCPUs (AMD EPYC).", "r²SCAN single point with band energies, 2 runs (10 atoms, 5×5×5 k-mesh): 6 s (bands at 6 k-points) and 8 s (bands at 33 k-points) on 4 vCPUs (AMD EPYC).", "r²SCAN+SOC single point with band energies (10 atoms, 4×4×4 k-mesh, bands at 7 k-points): 11 s on 4 vCPUs (AMD EPYC).", "Together these used 34 vCPU-minutes."]}}